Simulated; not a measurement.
{"formula": "Sr5In2P6", "space_group": "Pbam", "property": "relaxed structure and formation energy", "method": {"name": "r²SCAN+rVV10", "program": "dft", "known_error": "On compounds with a large volume per atom in our tests, it missed measured formation enthalpies by 0.06 eV per atom and volumes by 1.7% on average. Its competing phases and elements may have used one too. Put on one zero, their energies agreed within 0.13 meV per atom in nine of ten, but about one magnetic run in fifty ended in another state."}, "notes": ["A learned potential took the relaxation's first steps, and DFT finished it. No distortion of lower symmetry was looked for, except any that an order of spins or orbitals brings, so the crystal may be unstable against one.", "The hull is built from a list of measured and predicted phases of these elements, in the same method. Most of those were relaxed by a learned potential and then loosely by DFT, which in a few left the potential's cell as it was.", "A label such as Sr1 counts that element's sites, in the structure's order.", "The formation energy is relative to fcc Sr (ferromagnetic in r²SCAN+rVV10, unlike the real metal; the moments lower that metal by about 8 meV per Sr atom), fcc In and black P (measured enthalpies usually start from red P or else from white P, which lies higher).", "Our list of phases has no other structure of this formula, so none was compared."], "caution": "Some of these results are doubtful; see the notes after them.", "values": {"formation_energy_eV_per_atom": -1.103, "energy_above_hull_meV_per_atom": 0, "cohesive_energy_eV_per_atom": 3.89, "band_gap_eV": 0.58, "gap_is_direct": true, "least_direct_gap_eV": 0.58, "density_g_per_cm3": 4.15, "volume_Å3_per_atom": 26.25, "magnetic_order": "none", "dimensions_of_bonding": 3, "is_polar": false, "nearest_neighbours_Å": {"P–P": 2.27, "In–P": 2.55, "Sr–P": 3.08}, "neighbours": {"Sr1 and Sr2": "6 P at 3.08 to 3.16 Å [SrP₆ octahedron, angles 85 to 94°]", "Sr3": "7 P at 3.14 to 3.26 Å", "In": "4 P (1 at 2.55, 2 at 2.57 and 1 at 2.86 Å) [InP₄, with angles of 104, 108 and 112°]", "P1": "2 In at 2.57 Å (112° apart) and 4 Sr at 3.08 to 3.23 Å", "P2": "1 P at 2.27 Å, 1 In at 2.86 Å and 6 Sr (2 at 3.14, 2 at 3.16 and 2 at 3.26 Å)", "P3": "1 In at 2.55 Å and 6 Sr (2 at 3.10, 2 at 3.13 and 2 at 3.15 Å)"}, "shortest_distances_of_other_pairs_Å": {"Sr–In": 3.47, "Sr–Sr": 3.61}, "lowest_mixture_of_other_formulas": [{"formula": "Sr3In2P4", "space_group": "Pnnm", "share_of_atoms": 0.462, "formation_energy_eV_per_atom": -1.025, "structure_is_from": "the Materials Project"}, {"formula": "Sr3InP3", "space_group": "Pnma", "share_of_atoms": 0.359, "formation_energy_eV_per_atom": -1.168, "structure_is_from": "the Materials Project"}, {"formula": "Sr3P4", "space_group": "Fdd2", "share_of_atoms": 0.179, "formation_energy_eV_per_atom": -1.16, "structure_is_from": "the Materials Project"}], "energy_above_that_mixture_meV_per_atom": -2}, "structure": {"cell": {"a": 11.792, "b": 13.554, "c": 4.27}, "sites": [["Sr", "2a", 0, 0, 0], ["Sr", "4g", 0.0846, 0.2558, 0], ["Sr", "4g", 0.1776, 0.5131, 0], ["In", "4h", 0.1727, 0.7152, 0.5], ["P", "4g", 0.1617, 0.8202, 0], ["P", "4h", 0.0157, 0.4174, 0.5], ["P", "4h", 0.1546, 0.1015, 0.5]], "relaxed_in": "r²SCAN+rVV10", "before_relaxation": {"source": "a guess, made by putting other elements into another crystal's structure, and relaxing or resizing it with learned potentials", "space_group": "Pbam", "cell": {"a": 11.842, "b": 13.638, "c": 4.291}, "sites": [["Sr", "2a", 0, 0, 0], ["Sr", "4g", 0.0835, 0.2559, 0], ["Sr", "4g", 0.1783, 0.5118, 0], ["In", "4h", 0.1743, 0.715, 0.5], ["P", "4g", 0.1623, 0.8187, 0], ["P", "4h", 0.0142, 0.4173, 0.5], ["P", "4h", 0.1536, 0.1015, 0.5]]}}, "notes_on_the_results": {"notes": ["With a gap as narrow as this crystal's, r²SCAN+rVV10 can put the wrong valley lowest, as it does in Ge.", "Through its 6 P, Sr1 shares faces with 4 Sr, edges with 2 Sr, and corners with 10 Sr (Sr–P–Sr 128 to 144°) and 8 In. Through its 6 P, Sr2 shares faces with 2 Sr, edges with 4 Sr and 4 In, and corners with 12 Sr (Sr–P–Sr 126 to 153°). Through its 7 P, Sr3 shares faces with 5 Sr, edges with 4 Sr and 2 In, and corners with 9 Sr and 4 In. Through its 4 P, In shares edges with 6 Sr, and corners with 8 Sr and 2 In (In–P–In 112°).", "The relaxed crystal is itself among the listed phases, one built by analogy with a form of Sr₅In₂Sb₆.", "No moments survive from a start with parallel spins.", "The band gap is direct, at a point near k = (0, 0.41, 0). Here k is in the reciprocal axes of the conventional cell.", "At its size, the gap in r²SCAN+rVV10 is typically 20 to 40% too narrow, by our tests, and can be under half the real one."]}, "run_times": {"relaxation_and_ground_state": ["The learned potential PET-MAD, first guess at the structure, which DFT may not use (26 atoms): 10 s on 4 vCPUs (Intel Xeon).", "r²SCAN+rVV10 single point (26 atoms, 12 k-points, spin-polarised): 30 s on 4 vCPUs (AMD EPYC).", "r²SCAN+rVV10 single point (26 atoms, 72 k-points): 16 s on 16 vCPUs (AMD EPYC).", "r²SCAN+rVV10 relaxation (26 atoms, 32 k-points, 6 steps): 31 s on 16 vCPUs (AMD EPYC).", "r²SCAN+rVV10 single point with band energies, 3 runs (26 atoms, 40 k-points): from 15 s (bands at 13 k-points) to 28 s (bands at 70 k-points) on 16 vCPUs (AMD EPYC), summing to 61 s.", "Together these used 31 vCPU-minutes."]}}